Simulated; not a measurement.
{"formula": "Zr2Co2Au", "space_group": "P4/mbm", "property": "Mössbauer parameters", "of": {"nucleus": "197Au"}, "method": {"name": "r²SCAN", "program": "dft", "known_error": "Those of linear gold(I) were 11 to 38% too small, and those of square-planar gold(III) up to 1.9 mm/s off, most of all where the measured one is near zero. These runs use the DFT code's usual PAW data, as the ground state did."}, "notes": ["The hyperfine field rests on the calculated magnetic order, leaves out its orbital and dipolar parts, which can be as large, and isn't given as a value. It has hardly been tested at this nucleus, and may be several times off.", "Spin–orbit coupling is left out, which can move the gradients at and beside Au. In our tests it moved some heavy elements' by next to nothing, and Bi's in Bi₂Se₃ by over half.", "The gradients are those of the magnetic state, whose order, uneven filling of the orbitals or slight distortion can give a site a gradient or an asymmetry that the structure's symmetry forbids.", "The line was fitted to shifts from −1.47 to +2.45 mm/s, so one outside that range may be further off.", "The remaining notes are on the crystal's structure and ground state.", "r²SCAN puts the magnetic metals Cr, Fe and Co too low in energy beside many of their compounds, so one that has been made can seem unstable, most of all where that element is among its competing phases.", "r²SCAN can give a metal moments that are too large, or that the real one lacks, and can choose the wrong order."], "structure": {"cell": {"a": 7.044, "c": 3.312}, "sites": [["Zr", "4g", 0.1786, 0.6786, 0], ["Co", "4h", 0.3821, 0.8821, 0.5], ["Au", "2b", 0, 0, 0.5]], "relaxed_in": "r²SCAN", "starting_structure": "a calculated one from the Open Quantum Materials Database"}, "values": {"sites": {"Au": {"isomer_shift_mm_per_s": null, "quadrupole_splitting_mm_per_s": 3.25, "Vzz_1e21_V_per_m2": 30.7, "asymmetry": 0, "Vzz_axis": "along c", "contact_hyperfine_field_T": null}}}, "ground_state": {"method": "r²SCAN", "program": "dft", "energy_above_hull_meV_per_atom": 26, "magnetic_order": "antiferromagnetic"}, "notes_on_the_results": {"notes": ["The parameters are for atoms at rest. Velocities are for the γ ray of 77.3 keV. The splitting has the sign of eQVzz, for the ground level's tabulated quadrupole moment Q of +547 mb (Stone, IAEA, INDC(NDS)-0833, 2021).", "At Au the isomer shift comes out as +4.10 mm/s.", "At Au the calculation gives a contact hyperfine field of zero.", "By Löwdin's projections in the DFT code, Au's d orbitals hold 9.55 electrons, and dxy + dx²−y² − (dxz + dyz)/2 − dz² is −0.06, with z along the axis of Vzz. These counts move charge from anions to cations, so they compare only between sites with like neighbours, and to about 0.03 electron. A positive imbalance makes Vzz more positive, but uneven p orbitals, which aren't counted, often outweigh it.", "The isomer shift is against a source in Pt, from the density at the nucleus by a straight line that is fitted to the measured shifts of 12 sites. It misses those by nearly a fifth of their range, so the shift isn't given as a value."]}, "run_times": {"this_property": ["r²SCAN single point with electric field gradients (10 atoms, 2,430 k-points, spin-polarised): 2.1 min on 16 vCPUs (Intel Xeon).", "r²SCAN single point with electric field gradients on a coarser k-mesh as a check (10 atoms, 1,176 k-points, spin-polarised): 4.0 min on 4 vCPUs (Intel Xeon).", "r²SCAN single point (10 atoms, 500 k-points, spin-polarised): 50 s on 16 vCPUs (AMD EPYC).", "Together these used 64 vCPU-minutes."]}}